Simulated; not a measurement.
{"formula": "DyHoGeCl2", "space_group": "P3m1", "property": "refractive index and optical absorption", "method": {"name": "r²SCAN+rVV10 by independent particles, moved to HSE06's gap, without excitons, local fields, phonons or spin–orbit coupling", "program": "our DFT code", "known_error": "We have no test with 4f electrons held in the core, and in our tests on 54 other crystals with direct gaps over 1.2 eV, it missed the refractive index measured below the gap by 3% on average."}, "notes": ["Local fields would lower the index and the absorption most for light polarised perpendicular to its layers. In our tests on four layered semiconductors, that index less the one within the layers was 0.2 to 0.6 too high, so a large birefringence may be half the real one, and a small one many times too small or of the wrong sign. The 4f electrons of Dy and Ho are held in the core, so every transition from or to them is missing, and the real crystal can absorb light below these onsets.", "The onsets share the error of HSE06's gap. In our tests on six semiconductors with 4f electrons in the core, HSE06's gap was narrower than the measured one, mostly an edge of absorption, by 0.35 eV on average and by up to 0.6.", "The remaining notes are on the crystal's structure and ground state.", "Dy and Ho are calculated as trivalent, with their 4f electrons held in the core, so those moments and levels are left out. Their PAW files are pslibrary's, regenerated with an added f projector that was set by agreement with VASP.", "Dy is really divalent in salts such as its diiodide, but is held trivalent here. So this crystal may really lie above a mixture that holds Dy²⁺."], "caution": "The crystal's structure or ground state is in some doubt; see the notes after the results.", "structure": {"cell": {"a": 4.042, "c": 9.106}, "sites": [["Dy", "1a", 0, 0, 0], ["Ho", "1b", "1/3", "2/3", 0.3511], ["Ge", "1c", "2/3", "1/3", 0.1764], ["Cl", "1a", 0, 0, 0.5196], ["Cl", "1b", "1/3", "2/3", 0.8298]], "relaxed_in": "r²SCAN+rVV10", "starting_structure": "a calculated one from the Open Quantum Materials Database"}, "values": {"refractive_index_at_long_wavelengths": 3.47, "electronic_permittivity": 12.0, "refractive_index_at_589_nm": 2.27, "refractive_index_at_589_nm_by_polarisation": {"across c": 2.12, "along c": 3.15}, "birefringence_at_long_wavelengths": 1.153, "birefringence_at_589_nm": 1.036, "abbe_number": null, "onset_of_direct_absorption_at_1_per_μm_eV": 0.9, "onset_above_band_gap_eV": 0.54, "onset_of_direct_absorption_at_10_per_μm_eV": 0.96, "direct_absorption_at_589_nm_per_μm": 38, "efficiency_of_an_ideal_solar_cell_0.5_μm_thick_by_direct_absorption_percent": 5.6}, "ground_state": {"method": "r²SCAN+rVV10", "program": "our DFT code", "energy_above_hull_meV_per_atom": 0, "magnetic_order_without_4f_moments": "none"}, "notes_on_the_results": {"notes": ["Every transition is moved up by 0.26 eV, which makes the least direct gap 0.90 eV, as in HSE06. The band gap in HSE06 is 0.36 eV, and without phonons nothing is absorbed between the two.", "The transition across r²SCAN+rVV10's least direct gap, at M, is allowed: its Kane energy 2|p|²/m is 1.72 eV, as a mean over polarisations (2.6 across c and 0.00 along c).", "Some polarisation reaches 1 per μm at 0.90 eV, and at 1.64 eV all of them do, a spread of 0.75 eV. By axis, it is first reached at 0.90 eV across c and 1.64 eV along c.", "Up to 8 eV, the mean ε₂, smoothed by 0.1 eV, has peaks of 15 at 1.2 eV and 6.9 at 5.5 eV.", "Light of 589 nm lies above the direct gap, so the index there is the real part of a complex one, which we haven't tested and which can change fast with the wavelength. The mean index doesn't rise from 656 nm to 486, where it is 2.62 and 1.99, so it has no Abbe number.", "Sunlight (AM1.5G) offers 67.5 mA/cm² above the band gap of 0.36 eV, of which a film 500 nm thick on a mirror, with no reflection at its front, absorbs 52.1 by direct transitions. With only the radiative loss of a perfect absorber with that gap, a film's efficiency would be 5.6%.", "The remaining notes are on the crystal's structure and ground state.", "In r²SCAN+rVV10, a gap as narrow as this crystal's is often half the real one, or less."]}, "run_times": {"this_property": ["Our DFT code, HSE06 single point with band energies, 2 runs (5 atoms, 144 k-points): 68 s (bands at 2 k-points) and 2.5 min (bands at 6 k-points) on 16 vCPUs (Intel Xeon).", "Our DFT code, r²SCAN+rVV10 single point with independent-particle optics (5 atoms, 243 k-points, 59 bands, k·p interpolation between the k-points): 40 s on 4 vCPUs (Intel Xeon).", "Our DFT code, r²SCAN+rVV10 single point with independent-particle optics (5 atoms, 243 k-points, 1 k-point for the optics, 19 empty bands): 25 s on 4 vCPUs (Intel Xeon).", "Together these used 62 vCPU-minutes."]}}